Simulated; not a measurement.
{"formula": "WRu6Al5", "space_group": "Cmmm", "property": "surface energy and work function", "of": {"face": "(0 2 1)", "terminations": ["half a plane of Ru, with Al at 0.37 Å, Ru at 0.74 Å, Al at 1.08 Å, Ru at 1.45 Å, Al at 1.82 Å, Ru at 2.19 Å and W at 2.55 Å beneath it as cut", "half a plane of Ru, with Al at 0.35 Å, Ru at 0.72 Å, Al at 1.08 Å, Ru at 1.46 Å and W at 1.81 Å beneath it as cut"]}, "method": {"name": "r²SCAN on a slab", "program": "dft", "known_error": "In our r²SCAN tests, work functions were 0.2 eV too low on average and up to 0.7 (37 faces of 16 crystals), and five elements' mean surface energies within 21% of measurement; compounds' are untested."}, "notes": ["The surface stress is rough: in our test on one face of a metal, it went from 0.8 to 1.9 N/m with the mesh and the thickness.", "The cut leaves half of one plane on each side, and a face that ends in a whole plane can have very different values.", "The cut breaks 33.6 Ru–Al (2.58 to 2.61 Å), 18.8 Ru–Ru (2.99 to 3.02 Å), 16.1 Al–Al (2.98 to 3.01 Å), 4.0 W–Ru (2.60 Å) and 2.7 W–Al (3.01 Å) bonds per nm², for the two new faces together.", "The slab's two sides differ, so its energy and stress are their means, and any pair of numbers is in the order of the terminations.", "The slab is bare and stoichiometric. A learned potential (PET-OMat) chose its cut and starting positions, from which r²SCAN relaxed it, with its middle held. A reconstruction may have been missed, and no other thickness was tried.", "The values leave out spin–orbit coupling."], "values": {"mean_surface_energy_J_per_m2": 2.97, "work_function_eV": [4.64, 4.55], "mean_tensile_surface_stress_averaged_over_directions_N_per_m": 2.5, "outer_atoms_move_out_from_slab_middle_A": [{"Ru": -0.21}, {"Ru": -0.32}]}, "structure": {"cell": {"a": 4.251, "b": 12.709, "c": 6.013}, "sites": [["W", "2a", 0, 0, 0], ["Ru", "4l", 0, 0.5, 0.2513], ["Ru", "8n", 0, 0.1666, 0.2513], ["Al", "2d", 0, 0, 0.5], ["Al", "4i", 0, 0.332, 0], ["Al", "4j", 0, 0.3344, 0.5]], "relaxed_in": "r²SCAN", "starting_structure": "a calculated one from the Alexandria database", "slab": {"atoms": 72, "thickness_A": 13.1, "surface_cell": {"a": 8.5, "b": 9.0, "gamma": 103.7}}}, "ground_state": {"method": "r²SCAN", "program": "dft", "energy_above_hull_meV_per_atom": 0, "magnetic_order": "none"}, "notes_on_the_results": {"notes": ["Another cut of this face gives 2.99 J/m², as the mean of its two sides.", "Another cut of this face gives 3.01 J/m²."]}, "run_times": {"this_property": ["The learned potential PET-OMat, first guess at the structure, which DFT may not use (12 atoms): 6 s on 4 vCPUs (AMD EPYC).", "The learned potential PET-OMat, screening and relaxations of candidate slabs, 3 runs (at most 112 atoms): from 38 s (1 face) to 3.0 min (14 faces) on 16 vCPUs (AMD EPYC), summing to 4.5 min.", "r²SCAN relaxation in a fixed cell, 6 runs (cell with vacuum): from 11 s (24 atoms, 54 k-points, 4 steps) to 5.2 min (72 atoms, 20 k-points, 6 steps) on 16 vCPUs, summing to 10 min.", "r²SCAN single point, 12 runs: from 16 s (24 atoms, 715 k-points) to 4.4 min (72 atoms, 42 k-points, cell with vacuum) on 16 vCPUs, summing to 17 min.", "Together these used 8.6 vCPU-hours.", "These runs were for 6 cuts of its faces together."]}}